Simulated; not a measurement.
{"formula": "Ni4CBi2", "space_group": "I4/mmm", "property": "electric field gradients and quadrupole couplings", "method": {"name": "r²SCAN", "program": "our DFT code", "known_error": "In our tests on 74 crystals, 83 quadrupole couplings of various elements lay typically 10% from the measured ones, and within 25% four times in five, though small ones can be far off."}, "notes": ["The gradients are for atoms at rest. Vzz is the tensor's principal value of largest size. A coupling is the size of eQVzz/h, for the isotope's tabulated quadrupole moment Q (Stone, IAEA, INDC(NDS)-0833, 2021, and for Bi arXiv:2503.19488). A site's number counts its element's sites in the structure's order. The gradients are calculated with harder PAW data than usual, which can change the gradients at elements other than Bi by about a tenth.", "Spin–orbit coupling is left out, which can move the gradients at and beside Bi. In our tests it moved some heavy elements' by next to nothing, and Bi's in Bi₂Se₃ by over half."], "caution": "Some of these results are doubtful; see the notes after them.", "structure": {"cell": {"a": 3.843, "c": 14.139}, "sites": [["Ni", "4c", 0, 0.5, 0], ["Ni", "4e", 0, 0, 0.1283], ["C", "2a", 0, 0, 0], ["Bi", "4e", 0, 0, 0.3345]], "relaxed_in": "r²SCAN", "starting_structure": "a calculated one from the Alexandria database"}, "values": {"sites": {"Ni1": {"Vzz_1e21_V_per_m2": -2.3, "asymmetry": 0.75, "isotope": "61Ni", "quadrupole_coupling_size_MHz": 9.01, "highest_NQR_line_MHz": 4.91}, "Ni2": {"Vzz_1e21_V_per_m2": 3.49, "asymmetry": 0.0, "isotope": "61Ni", "quadrupole_coupling_size_MHz": 13.7, "highest_NQR_line_MHz": 6.84}, "C": {"Vzz_1e21_V_per_m2": -0.22, "asymmetry": 0.0}, "Bi": {"Vzz_1e21_V_per_m2": 14.0, "asymmetry": 0.0, "Vzz_axis": "along c (towards a neighbouring Ni)", "isotope": "209Bi", "quadrupole_coupling_size_MHz": 143, "highest_NQR_line_MHz": 23.8}}}, "ground_state": {"method": "r²SCAN", "program": "our DFT code", "energy_above_hull_meV_per_atom": 135, "magnetic_order": "none"}, "notes_on_the_results": {"notes": ["By Löwdin's projections, Bi's p orbital along the axis of Vzz holds 1.13 electrons, and the two across it 1.13 each on average. These counts move charge from anions to cations, so they compare only between sites with like neighbours, and to about 0.03 electron. In our tests an imbalance of under 0.2 electron followed the gradient poorly.", "The gradient at Ni1 and Ni2 is less sure than the known error says. In our repeats of gradients over 0.3 × 10²¹ V/m² that passed our other checks, our DFT code's and VASP's sizes differed by over a quarter at 17 of 48 sites of Ni and 12 of 44 of Ir, against 4% of all others.", "At Ni1, Ni2 and C, a coarser mesh of k-points may change the gradient by up to a quarter, or by 0.04 × 10²¹ V/m² where it is small."]}, "run_times": {"this_property": ["Our DFT code, r²SCAN single point with electric field gradients (7 atoms, 3,888 k-points, 800 eV cutoff): 33 s on 16 vCPUs (AMD EPYC).", "Our DFT code, r²SCAN single point with electric field gradients (7 atoms, 1,728 k-points, 800 eV cutoff): 98 s on 4 vCPUs (Intel Xeon).", "Our DFT code, r²SCAN single point (7 atoms, 972 k-points): 36 s on 4 vCPUs (Intel Xeon).", "Together these used 18 vCPU-minutes."]}}